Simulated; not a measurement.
{"formula": "Y2Pt6B", "space_group": "P-3m1", "property": "optical response and colour of a metal", "method": {"name": "r²SCAN", "program": "dft", "known_error": "In our tests on 21 metals, its reflectance near 633 nm missed the measured one by 4 percentage points in the median, but by 19 to 28 in copper, TiN and AuAl₂, and in an earlier test by 38 in VN."}, "notes": ["The spectrum is that of independent particles, without local fields or spin–orbit coupling. The free electrons' damping isn't calculated, but taken as 0.1 eV. The transitions between bands are smeared by 0.1 eV, and their lifetimes, which would smooth peaks and dips, are left out.", "A reflectance is a flat surface's at normal incidence, and the colour is that of its mirror reflection in daylight. They and ε are means over polarisations. The film is free-standing and has that mean ε, and the sunlight is AM1.5G. The sphere is far smaller than the wavelength, and a value for a range is a mean over photon energy. The dip is the lowest clear local minimum from 390 to 750 nm, and its place is only rough.", "The lowest plasmon is taken as the first energy at which ε₁ rises through zero with an ε₂ under 2, or under 5 if that zero is sharp. The strongest peak of energy loss can lie far higher. Over 8 eV ε₁ often grazes zero, so the plasmon can be many eV wide, and another zero could have counted. Its energy hasn't been tested against measurement."], "values": {"unscreened_plasma_energy_of_free_electrons_eV": 3.48, "least_unscreened_plasma_energy_over_polarisations_eV": 2.54, "polarisation_of_plasmon_and_onset": "along c", "lowest_plasmon_eV": 12.64, "interband_onset_eV": 0.32, "reflectance_percent": {"450 nm": 53, "550 nm": 49, "633 nm": 53, "650 nm": 53}, "permittivity_at_633_nm": {"ε1": 8.3, "ε2": 20}, "dip_in_reflectance": {"wavelength_nm": 550, "reflectance_percent": 49}, "interband_ε2": {"0.5 eV": 11, "0.75 eV": 29, "1 eV": 29, "1.25 eV": 23, "1.5 eV": 25, "2 eV": 20, "3 eV": 23, "5 eV": 8.9}, "colour_CIELAB": {"L*": 76, "a*": 3, "b*": -3, "C*": 4}, "sunlight_absorbed_by_an_opaque_piece_percent": 46, "daylight_through_a_10_nm_film_percent": 22, "width_of_hyperbolic_range_eV": 0.0, "absorption_of_a_small_sphere_in_water_um2_per_um3": {"400 to 700 nm": 10, "700 to 1350 nm": 3.5}, "mean_interband_ε2_from_800_to_2500_nm": 25}, "structure": {"cell": {"a": 5.753, "c": 5.165}, "sites": [["Y", "2d", "1/3", "2/3", 0.2206], ["Pt", "6i", 0.1672, 0.8328, 0.733], ["B", "1a", 0, 0, 0]], "relaxed_in": "r²SCAN", "starting_structure": "a calculated one from the Alexandria database"}, "ground_state": {"method": "r²SCAN", "program": "dft", "energy_above_hull_meV_per_atom": 53, "magnetic_order": "none"}, "notes_on_the_results": {"notes": ["The free electrons' plasma energy is 3.48 eV (2.5 across c and 4.8 along c). The plasmon is given for light polarised along c, where the crystal conducts best. That polarisation's ε₁ first rises through zero at 0.55 eV, but with an ε₂ of 48 that is too damped to count as a plasmon. The lowest zero that is sharp, or has little loss, is the plasmon at 12.64 eV.", "Up to 8 eV, the mean ε₂ of the transitions between bands has local peaks of 31 at 0.9 eV and 23 at 2.8 eV. For light polarised along c, the ε₂ of the transitions between bands first reaches 1 at 0.32 eV. A clear window, in which it stays under 1 just above the plasmon, is looked for only where the plasmon lies under 5 eV.", "At 633 nm, by axis, ε is 15 + 22i across c and −4.9 + 17i along c. Depending on the polarisation, it reflects 50% across c and 57% along c, a contrast of 7 points.", "The absorption of a small sphere of it in water has no strong, clear peak between 0.5 and 5 eV, but rises to 52 μm² per μm³ by 5 eV. The sphere's plasmon needs ε₁ near −3.5 and a small ε₂.", "From 1.37 eV to 2.33 eV, ε₁ is negative for one polarisation and positive for another, and that is the widest of several such stretches. But to count as hyperbolic it has to be larger in size than ε₂ in both, and no such range is 0.05 eV wide. Within that stretch it comes nearest at 1.80 eV, where ε is 17 + 21i across c and −9.1 + 22i along c.", "The remaining notes are on the crystal's structure and ground state.", "The crystal lies 53 meV per atom above another structure of this formula, one from Alexandria in space group R-3m."]}, "run_times": {"this_property": ["r²SCAN single point with independent-particle optics (9 atoms, 486 k-points, 153 bands, k·p interpolation between the k-points): 2.1 min on 4 vCPUs (Intel Xeon)."]}}